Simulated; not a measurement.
{"property": "core-level binding energies and their shifts (XPS)", "surface": "bare NiSi(010), in the setting Pnma, whose b is the shortest axis", "species": "NH3 (ammonia), adsorbed whole. Its N is bonded to 1 Si of the surface.", "structure_from": "r²SCAN+rVV10 in our DFT code relaxed it, after a search with a learned potential. It's the lowest structure found in which the adsorbate stays whole, and its reactions, which may lead lower, weren't searched for. In that functional it lies at -1.31 eV from the clean slab and the free adsorbate.", "series": ["Core levels after adsorption of the hydrides of C, N, O and F on bare NiSi(010), in the setting Pnma, whose b is the shortest axis, changing the element", "Core levels after adsorption of the hydrides of group 15 on bare NiSi(010), in the setting Pnma, whose b is the shortest axis, changing the element", "Core levels after adsorption of ammonia and the methylamines on bare NiSi(010), in the setting Pnma, whose b is the shortest axis, changing the number of methyl groups", "Core levels after adsorption of ammonia and the primary amines, RNH2, on bare NiSi(010), in the setting Pnma, whose b is the shortest axis, changing the group R", "Core levels after adsorption of NHx on bare NiSi(010), in the setting Pnma, whose b is the shortest axis, changing the number of H", "Core levels after adsorption of NH3 on bare silicides and aluminides, changing the compound"], "slab": "The slab was cut from the bulk crystal, with 5 atomic layers. The lowest 2 are held at the bulk's places. Here its cell has 40 Ni, 40 Si, N and 3 H in all, on 1.13 nm², which makes 0.89 of the added species per nm². This five-layer slab takes a (1×2) distortion of up to 0.5 Å, which is calculated and not a measured one, and an adsorbate can change it. The clean face is metastable, as a rearranged form of a slab of 80 atoms lies about 0.1 eV lower in r²SCAN+rVV10.", "definition": "A binding energy is the energy that takes one electron out of that atom's core shell, with the other electrons relaxed and the nuclei held, as in the main line of an X-ray photoelectron spectrum (XPS). It counts from the Fermi level. For a shift from a gas, the clean face's work function is added. A shift is this line less the other, so that a positive one is a higher binding energy. Its initial-state part is the change in the depth of the shell's Kohn–Sham level without a hole, and its final-state part is the rest, which is negative where the hole is better screened. Satellites, multiplets and vibrations are left out.", "method": "Plane-wave PAW DFT in VASP 6.6.1, in r²SCAN, RPBE and PBEsol, all on that one structure, with a cutoff of 450 eV, real-space projectors, Gaussian smearing of 0.15 eV, a shifted 3×3 mesh, and the Coulomb kernel cut off across the vacuum. The PAW files are Ni, Si_GW, N_GW and H. Each energy is the difference of two self-consistent total energies, with and without the hole (ΔSCF). The hole is spherical and has no spin, and the rest of the core is frozen. The runs have no spin. The electron goes to the Fermi level. Our own classical correction, for a charge and its mirror image with the calculated dipole, takes out the repulsion of the hole's periodic images. Charges are Bader's, from critic2, and count the hole's own. They're only a rough guide to a shift, since a hole makes its atom's basin swell, and the border between two atoms of one element moves easily. So a species' gain of Bader electrons overstates what the hole draws from the slab, most of all where its atom is bonded to the surface. A bond here is a distance within about 0.4 Å of the sum of two covalent radii.", "scale": "The calculation gives only differences, so each functional is made to match one measured line of each element, which no shift depends on: N 1s at 405.52 eV in NH3 gas (as given by Jana and Herbert, 2023); Si 2p3/2 at 107.1 eV in SiH4 gas (our estimate from the 107.3 eV that Ozaki et al., 2016 give for Si 2p, which we take for the doublet's centre); Ni 2p3/2 at 852.8 eV from the Fermi level in NiAl (as given by Hsu et al., 1988).", "known_errors": "Our lab check was on faces of metals, clean and with atoms or small molecules. r²SCAN missed 19 measured shifts of the substrate's own top atoms by 0.07 eV on average, or 20% of their mean size (RPBE by 0.06 eV and PBEsol by 0.06 eV), and by 0.1 at most, and had the right sign in 15 of the 15 of 0.2 eV or more. It missed 34 binding energies by 0.20 eV on average, or 0.05% (RPBE by 0.26 eV and PBEsol by 0.27 eV), and by 0.7 at most. In a change of those from one species or surface to another it missed by 0.29 eV, or 23% of the changes' mean size. That met our own marks. It had no case like this one, with such a species on this sort of substrate, so these values' errors may be larger. The scale of Ni is set in a metallic crystal, and carries over to other materials less well. On such scales r²SCAN's binding energies of gases were off from measurements by -0.1 to +0.1 eV for Sn, -1.2 to -0.3 eV for Ti, -1.1 to -0.3 eV for Cr, +0.3 to +0.4 eV for Fe and +0.2 to +0.9 eV for Co (at most 0.3%), and no other element was tested. A distance between such a line and another element's has that error too, and shifts between like compounds should be surer. On the molecules by which we chose the PAW files, r²SCAN's shifts differed on average from those of all-electron PySCF, whose whole core relaxes, by 0.04 eV for N (1%; 8 molecules; 0.02 eV in the final-state part alone), 0.18 eV for Si (7%; 6 molecules; 0.11 eV in the final-state part alone) and 0.08 eV for Ni (8%; 3 molecules; 0.23 eV in the final-state part alone). In tests on Al, Cu or Ru, a line moved by 0.02 eV on average and 0.07 at most with the holes twice as far apart, at the same coverage (6 holes, in PBEsol); by 0.01 eV on average and 0.02 at most with a finer k-mesh (6 holes, in PBEsol); by 0.04 eV on average and 0.14 at most with a cutoff of 600 eV and exact projectors (6 holes, in r²SCAN). At the top of a tall species the holes' distance moved one by 0.11 eV. No thicker slab of a metal was tested. No shift of a surface species from a free molecule was checked against measurements, and such a one also has the error of the face's vacuum level. The lines are for this coverage, and include the field of the species in the other cells. In three PBEsol tests outside metals, a quarter of the coverage moved a line by 0.14 to 0.37 eV, or 14 to 27% of the species' change to the vacuum level. A line also depends on its structure: bonds 0.02 Å shorter moved one molecule's Hf 4f by 0.22 eV.", "substrate": {"about": "Its own lines are of a hole in a supercell of 96 atoms of the bulk crystal, at the slab's calculated lattice. The scales' crystals have lattices of their own, so even a pure metal's line can differ a little from the one that sets its scale.", "binding_energy_eV": {"Ni 2p3/2": {"r²SCAN": 853.74, "RPBE": 853.68, "PBEsol": 853.66}, "Si 2p3/2": {"r²SCAN": 99.57, "RPBE": 99.68, "PBEsol": 99.77}}, "clean_face's_work_function_eV": {"r²SCAN": 4.72, "RPBE": 4.54, "PBEsol": 4.73}, "work_function_with_the_species_in_r²SCAN_eV": 3.93}, "lines": [{"line": "N 1s", "atom": "N1", "which_is": "N in NH3, bonded to 3 H, and to Si of the surface", "atoms_like_it_with_itself": 1, "bond_lengths_ang": {"H": [1.02, 1.02, 1.02], "surface Si": [1.95]}, "height_over_the_clean_face's_outermost_heavy_atom_ang": 1.8, "binding_energy_eV": {"r²SCAN": 401.23, "RPBE": 401.13, "PBEsol": 401.09}, "shifts": [{"from": "free NH3's N bonded to 3 H", "eV": {"r²SCAN": 0.43, "RPBE": 0.15, "PBEsol": 0.3}, "initial-state_part_in_r²SCAN_eV": 3.99, "final-state_part_in_r²SCAN_eV": -3.56}], "in_r²SCAN": {"bader_charge_without_and_with_the_hole_e": [-1.47, -1.5], "species'_gain_of_bader_electrons_with_the_hole": 0.49, "correction_for_the_hole's_images_already_included_eV": 0.0}}, {"line": "Si 2p3/2", "atom": "Si2", "which_is": "surface Si bonded to 4 Ni and Si, and to N of the species", "atoms_like_it_with_itself": 1, "bond_lengths_ang": {"Ni": [2.23, 2.33, 2.36, 2.4], "Si": [2.45], "species N": [1.95]}, "height_over_the_clean_face's_outermost_heavy_atom_ang": 0.0, "binding_energy_eV": {"r²SCAN": 99.91, "RPBE": 99.97, "PBEsol": 100.07}, "shifts": [{"from": "the substrate's own line", "eV": {"r²SCAN": 0.34, "RPBE": 0.29, "PBEsol": 0.3}, "initial-state_part_in_r²SCAN_eV": 0.24, "final-state_part_in_r²SCAN_eV": 0.1}], "in_r²SCAN": {"bader_charge_without_and_with_the_hole_e": [0.72, -0.02], "correction_for_the_hole's_images_already_included_eV": 0.0}}], "agreement_of_the_functionals": {"shifts_whose_sign_they_agree_on": 2, "shifts_whose_sign_they_disagree_on": 0, "their_mean_span": "0.17 eV, or 44% of the shifts' mean size"}, "clean_face's_top_atoms'_binding_energies_in_r²SCAN_eV": ["Si bonded to 4 Ni and Si, 0.0 Å deep: 98.99", "Si bonded to 5 Ni, 0.0 Å deep: 99.49", "Si bonded to 6 Ni and Si, 1.7 Å deep: 99.35"], "structure": {"about": "In Å, with z along the outward normal. The atoms with lines are numbered, and the rest of the species and the slab's nearest atoms follow.", "cell_ang": [[10.179, 0.0, 0.0], [0.0, 11.095, 0.0], [0.0, 0.0, 20.0]], "atoms": ["N1 0.00 0.00 0.00", "Si2 -0.41 0.75 -1.75", "H -0.40 -0.94 0.08", "H -0.36 0.59 0.75", "H 1.01 -0.09 0.11", "Ni -2.11 2.20 -1.80", "Ni -1.99 -0.30 -3.10", "Ni 0.48 2.94 -1.88", "Ni 0.56 -0.91 -3.19", "Si 1.50 1.30 -3.18", "Si 2.17 -1.97 -1.72", "Si -1.10 3.21 -3.46", "Ni 0.45 -3.37 -1.78", "Si -2.93 -1.93 -1.67", "Si -0.37 0.24 -4.96", "Ni 3.00 2.18 -1.76", "Si -3.61 1.32 -3.22"]}, "run_times": ["the ground state of a slab in VASP, in PBEsol and then RPBE and then r²SCAN (84 atoms): 1,236 s on 16 vCPUs (AMD EPYC).", "a core hole of a slab in VASP, in PBEsol and then RPBE and then r²SCAN, 2 runs (84 atoms): 972 to 1,102 s each on 16 vCPUs (Intel Xeon)."]}